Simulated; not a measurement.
{"material": "amorphous Ge₄₉In₂₀Se₃₁", "nominal_atomic_percent": {"Ge": 49.0, "In": 20.0, "Se": 31.0}, "how_its_cells_were_made": "A learned potential (a NEP) cooled 6 melts of about 100 atoms (starting temperature 1200 K) at 0.7 K/ps, under 0.3 GPa, and another, PET-MAD, annealed them. VASP, in r²SCAN+rVV10 without spin, then relaxed each glass's atoms and volume at 0 K. The melts were cooled under a load, which was chosen to bring six trial glasses near their measured densities. So fast a quench leaves more disorder than a real glass has, and the composition may really crystallise or unmix.", "cell": "Number 3 of 6. One cell's values scatter about the glass's.", "atoms_in_the_cell": {"Ge": 49, "In": 20, "Se": 31}, "structure": {"method": "A learned potential's quench, last relaxed in r²SCAN+rVV10 by our DFT code.", "cubic_cell_side_angstrom": 13.67, "positions_angstrom": {"Ge": [[7.65, 1.34, 10.77], [7.16, 13.36, 7.33], [10.73, 10.52, 5.98], [2.39, 3.02, 8.43], [9.82, 13.66, 3.28], [0.08, 6.2, 9.38], [10.39, 2.47, 2.94], [6.1, 1.39, 4.56], [5.26, 6.47, 6.03], [9.98, 5.59, 6.06], [3.1, 1.11, 2.87], [1.48, 12.41, 1.09], [4.81, 2.66, 8.39], [5.1, 0.84, 6.75], [8.5, 0.75, 12.98], [5.2, 1.44, 10.62], [9.86, 8.67, 13.38], [8.49, 5.06, 8.18], [6.26, 4.45, 7.26], [8.93, 2.75, 9.18], [2.65, 4.65, 3.93], [12.89, 11.32, 0.82], [1.13, 1.13, 4.4], [3.6, 6.62, 12.2], [7.3, 12.75, 9.68], [9.65, 9.89, 2.03], [1.56, 2.42, 10.73], [3.37, 10.91, 0.22], [9.03, 4.25, 4.12], [9.69, 12.33, 12.91], [10.63, 12.13, 1.48], [3.47, 2.12, 12.27], [10.77, 8.81, 4.11], [0.55, 3.51, 4.29], [8.44, 10.34, 12.21], [7.47, 3.09, 5.55], [7.64, 5.53, 2.55], [12.58, 3.66, 2.51], [9.98, 2.33, 0.48], [6.29, 7.21, 3.83], [1.71, 1.16, 6.82], [2.14, 1.13, 0.56], [0.14, 2.72, 0.49], [8.52, 10.65, 9.73], [5.91, 8.12, 9.83], [12.18, 9.52, 12.99], [2.76, 6.25, 5.79], [8.72, 1.58, 7.02], [1.48, 5.15, 7.59]], "In": [[10.79, 7.48, 10.77], [1.0, 12.08, 3.83], [8.36, 9.51, 7.28], [0.45, 0.02, 10.49], [7.05, 13.15, 2.97], [9.61, 6.31, 0.95], [5.98, 10.23, 13.32], [0.68, 7.76, 2.06], [12.89, 10.13, 7.63], [11.74, 4.68, 10.76], [4.46, 7.06, 1.92], [11.09, 0.5, 7.18], [6.5, 3.4, 1.15], [12.35, 6.77, 5.36], [2.42, 11.76, 9.95], [1.03, 8.28, 10.76], [11.55, 13.04, 11.17], [5.34, 9.9, 4.47], [6.62, 4.6, 11.09], [2.62, 10.46, 5.56]], "Se": [[12.1, 7.52, 8.12], [1.2, 7.92, 5.01], [7.41, 11.57, 5.71], [2.19, 5.59, 1.76], [12.71, 10.17, 10.73], [4.41, 6.19, 9.87], [13.21, 4.19, 6.4], [11.94, 5.97, 2.47], [3.07, 9.7, 11.66], [4.4, 4.18, 13.14], [9.75, 4.33, 12.85], [4.21, 12.65, 2.92], [11.18, 2.2, 9.85], [5.66, 8.51, 7.37], [12.07, 1.21, 13.59], [8.79, 7.65, 5.41], [13.49, 7.54, 13.15], [7.23, 10.53, 2.15], [5.0, 12.66, 10.62], [5.78, 7.42, 13.25], [8.21, 6.87, 9.76], [1.83, 9.81, 8.16], [0.46, 4.15, 12.12], [4.74, 2.88, 3.27], [13.58, 13.49, 7.79], [6.46, 0.66, 0.53], [11.45, 12.69, 4.9], [10.39, 12.11, 8.92], [3.0, 9.32, 2.02], [3.3, 13.01, 7.18], [13.0, 9.91, 2.82]]}}, "density": {"method": "The volume that VASP's r²SCAN+rVV10 gave after the learned potential's quench.", "known_error": "It was about 4% under the measured density in 32 chalcogenide glasses and films.", "g_per_cm3": 5.4}, "thermal_conductivity": {"method": "Calculated by the harmonic theory of Allen and Feldman, in r²SCAN+rVV10 without spin, by our plane-wave PAW DFT code. That relaxed the cell's atoms again at its volume, to 0.003 eV/Å, and found its force constants by perturbation theory, at 300 eV and Γ. They were interpolated to 4×4×4 wavevectors. The long-ranged forces of the Born charges are left out in this cell, where the filled and empty levels at that k-point, which may be a defect's, lie within 0.5 eV, and the levels there are smeared by 0.05 eV. A mode's diffusivity sums its couplings to the others by the heat flux, and we gave that sum's delta function a Gaussian's standard deviation of 0.42 meV, which is four spacings of the lower half of the modes. The modes have Bose–Einstein statistics, and the structure is frozen at every temperature. Anharmonicity, the long free paths of sound waves, any electrons' heat and a film's interfaces are left out.", "known_error": "It usually reads low, and it failed its check on changes. For about 35 chalcogenide glasses and films at room temperature, it gave a median of about 0.75 of the measured value, and 0.6 to 1.15 for eight in ten. Most bulk selenides read about 0.7, as did Ge₂Sb₂Te₅, the best-measured film, while one laboratory's films and two Te-rich glasses mostly read high. It followed the changes among bulk Ge–Ga–Se glasses, but among like tellurides it did worse than assuming none. Other temperatures are unchecked, and many such glasses soften or crystallise below 600 K.", "at_300_k_w_per_m_k": 0.255, "along_x_y_and_z_at_300_k_w_per_m_k": [0.272, 0.232, 0.262], "by_temperature_w_per_m_k": {"100 K": 0.221, "150 K": 0.241, "200 K": 0.249, "250 K": 0.253, "300 K": 0.255, "400 K": 0.258, "500 K": 0.259, "600 K": 0.26}}, "run_times": ["r²SCAN+rVV10 relaxation, perturbation theory and Allen–Feldman sums in our DFT code (100 atoms): 830 s on 16 vCPUs (AMD EPYC)."]}